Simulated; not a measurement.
{"formula": "GeSb4S7", "space_group": "P2_1/m", "property": "point defect", "of": {"defect": "Ga on Ge's site"}, "method": {"name": "HSE06 supercell at one k-point, with the atoms held where r²SCAN+rVV10 left them after a search in PBEsol, and corrected for its size", "program": "VASP 6.6.1, with our DFT code for the band gap and the permittivities, and pydefect 0.10.1 for the correction", "known_error": "Twenty donors' levels were 0.13 eV from measured ones on average, but the eight deeper than 0.1 eV were 0.3 off and the worst 1.2."}, "notes": ["Charges from +1 to −1 were calculated, in a supercell of 72 atoms whose images lie 11.3 Å apart. There, at one mean-value k-point, away from Γ, VASP relaxed nine defect structures with PBEsol, and then, with r²SCAN+rVV10, the best at each charge that the defect held. A relaxation stops, often at its first step in the second functional, once it is predicted to gain under 4 meV more in the first or 8 meV in the second, and that gain is counted. One that runs out of steps may have up to 50 meV left. The size correction (after Kumagai and Oba) uses a static permittivity of 11 to 90 by axis.", "Only the nearest neighbours are listed, so longer bonds may be left out.", "The remaining notes are on the crystal's structure and ground state.", "The gap in r²SCAN+rVV10 is typically 20 to 30% too narrow, by our tests."], "caution": "The crystal's structure or ground state is in some doubt; see the notes after the results.", "values": {"host_band_gap_eV": 1.63, "stable_charges": [1, -1], "transition_levels": [{"charges": "+1/-1", "above_valence_band_eV": 1.03, "below_conduction_band_eV": 0.6}]}, "structure": {"cell": {"a": 11.343, "b": 3.814, "c": 13.97, "beta": 104.97}, "sites": [["Ge", "2e", 0.1377, 0.25, 0.2924], ["Sb", "2e", 0.4245, 0.25, 0.8759], ["Sb", "2e", 0.555, 0.25, 0.613], ["Sb", "2e", 0.8378, 0.25, 0.0272], ["Sb", "2e", 0.8479, 0.25, 0.4515], ["S", "2e", 0.0099, 0.25, 0.6088], ["S", "2e", 0.026, 0.25, 0.8923], ["S", "2e", 0.261, 0.25, 0.4617], ["S", "2e", 0.3926, 0.25, 0.0434], ["S", "2e", 0.5409, 0.25, 0.3172], ["S", "2e", 0.7386, 0.25, 0.7524], ["S", "2e", 0.7467, 0.25, 0.1744]], "relaxed_in": "r²SCAN+rVV10", "starting_structure": "a guess, made by putting other elements into another crystal's structure, and relaxing or resizing it with learned potentials"}, "ground_state": {"method": "r²SCAN+rVV10", "program": "our DFT code", "energy_above_hull_meV_per_atom": 25, "magnetic_order": "none"}, "notes_on_the_results": {"notes": ["VASP then ran HSE06 on four of the defect's structures and on the perfect cell, with the atoms held. Those are the states that were stable in r²SCAN or might become so, and the hybrid hasn't tested any other charge. The valence-band top is the perfect cell's highest level, moved by r²SCAN's step from its k-point to the true top, and the gap of 1.6 eV is HSE06's by our DFT code. These values leave out spin–orbit coupling, which narrows the ground state's gap by 0.03 eV.", "As the Fermi level rises through the gap, the defect's charge goes from +1 to −1. (+1/−1) lies 1.03 eV above the valence-band top and 0.60 eV below the conduction-band bottom. It takes more than one electron at once (negative U), and there the charge 0 lies 0.13 eV higher.", "Counting from the valence-band top, the study from r²SCAN+rVV10's energies, in the same gap, has (+1/−1) at 0.96 eV.", "At a charge of −1, it has 7 S at 2.71 to 3.14 Å, where Ge had 5 S at 2.42 to 3.09 Å, and lies 0.3 Å off the site. At a charge of +1, it has 4 S at 2.26 to 2.55 Å, where Ge had 3 S at 2.42 to 2.54 Å, and lies 0.6 Å off the site.", "The remaining notes are on the crystal's structure and ground state.", "Learned potentials relaxed some other structures of this formula and put them higher, and DFT didn't calculate them, so one may still be lower."]}, "run_times": {"this_property": ["Our DFT code, r²SCAN single point (24 atoms, 18 k-points): 16 s on 4 vCPUs (AMD EPYC).", "Our DFT code, r²SCAN single point (24 atoms, 72 k-points): 10 s on 16 vCPUs (AMD EPYC).", "Our DFT code, r²SCAN single point with band energies, 3 runs (24 atoms): from 12 s (42 k-points, bands at 4 k-points) to 15 s (18 k-points, bands at 26 k-points) on 16 vCPUs (AMD EPYC), summing to 42 s.", "Our DFT code, HSE06 single point with band energies (24 atoms, 30 k-points, bands at 4 k-points): 5.1 min on 32 vCPUs (AMD EPYC).", "Our DFT code, r²SCAN DFPT Γ-point phonons, permittivity and Born charges with their ground state (24 atoms, 42 k-points, further k-points of its own for the field's response): 3.6 min on 16 vCPUs (AMD EPYC).", "Our DFT code, r²SCAN DFPT Γ-point phonons with their ground state (24 atoms, 160 k-points): 11 min on 16 vCPUs (AMD EPYC).", "pydefect, finite-size charge corrections, 13 runs: 2 to 5 s each on 4 vCPUs, summing to 40 s.", "Its runs, timed or not, include those on the perfect crystal, and the semilocal search for the defect's structures."]}}